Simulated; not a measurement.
{"formula": "SrAg2SnSe2S2", "space_group": "C2", "property": "Bader charges", "method": {"name": "r²SCAN+rVV10, with Bader's analysis of the density", "program": "our DFT code", "known_error": "In our tests on over 100 crystals, our DFT code's and VASP's mean charges of an element differed by 0.01 e in the median, and by about 0.3 e at most, in perchlorates, where our DFT code's match a calculation with all the electrons."}, "notes": ["A Bader charge is not an oxidation state: in a salt it's usually smaller, and in an alloy it also counts how the atoms share the space.", "Our own script averages the atoms' charges, and gives any maximum of the density on a bond between two like atoms of a non-metal or metalloid to those atoms.", "The values leave out spin–orbit coupling.", "The remaining notes are on the crystal's structure and ground state.", "r²SCAN+rVV10 puts Cu's and Ag's filled d levels too high, so such a compound's gap is typically 0.6 to 1.1 eV too narrow, and can close."], "structure": {"cell": {"a": 10.554, "b": 7.187, "c": 7.034, "beta": 131.59}, "sites": [["Ag", "4c", 0.1876, 0, 0.1737], ["Sr", "2a", 0, 0.4975, 0], ["Sn", "2b", 0, 0.0155, 0.5], ["Se", "4c", 0.1779, 0.803, 0.4721], ["S", "4c", 0.1775, 0.2027, 0.8786]], "relaxed_in": "r²SCAN+rVV10", "starting_structure": "a calculated one from the Open Quantum Materials Database"}, "values": {"mean_charges_e": {"Ag": 0.34, "Sr": 1.59, "Sn": 1.43, "Se": -0.87, "S": -0.98}, "mean_basin_volumes_Å3": {"Ag": 21.4, "Sr": 20.2, "Sn": 18.1, "Se": 31.2, "S": 28.0}}, "ground_state": {"method": "r²SCAN+rVV10", "program": "our DFT code", "energy_above_hull_meV_per_atom": 25, "magnetic_order": "none"}, "run_times": {"this_property": ["Our DFT code, r²SCAN+rVV10 single point with Bader charges (8 atoms, 192 k-points): 41 s on 4 vCPUs (AMD EPYC)."]}}